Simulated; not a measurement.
{"step": "Ta(NH)I4* → Ta(NH)I3* + I*", "face": "ε-TaN(10-11)", "about": "Part of a network of reactions for the thermal atomic layer deposition of TaN on itself. The slab was cut from the crystal at rev-vdW-DF2's lattice (a = 5.210, c = 2.913 Å), and is 9.2 Å thick, with its lowest 58% of atoms held and N outermost. In rev-vdW-DF2 it had the lowest surface energy of 12 endings with the film's own formula, of 4 low-index faces that aren't polar, each in its smallest cell. In rev-vdW-DF2's tests of this slab with Cl, CO and an adatom, a finer k-mesh than the energies' moved an energy of adsorption by up to 0.02 eV (0.7%), a wider cell (where the site was the same) by 0.006 eV (0.3%), and more held layers by 0.03 eV (1.1%), where the percentages are of those energies' mean size. Vibrations are taken on a rigid slab, so by the reduced mass the stretch of a bond to one of its N, other than H's, can be a quarter or more too low. The film is taken to be this form of the crystal, though it may grow in another, or be amorphous.", "method": "Plane-wave PAW DFT in our DFT code. rev-vdW-DF2 made the structures and vibrations, from starts that learned potentials proposed, and r²SCAN+rVV10, optB88-vdW and RPBE are single points on those structures. optB88-vdW is close kin to rev-vdW-DF2, so their agreement shows little, and RPBE has no dispersion, so it binds large fragments too weakly. A star marks what is adsorbed. Each fragment is alone in its cell on a clean face, where a film that grows is crowded and rough. Energies are electronic, with no zero-point energy unless they say so. The slab is Ta48N48, with its lowest 56 atoms held, in a cell of 1.12 nm² by 27.5 Å, with a dipole correction. Its k-mesh is 2×2 shifted for structures and 3×3 shifted for energies, which are extrapolated from a Gaussian smearing of 0.2 eV. Each energy had a search for lower electronic states. rev-vdW-DF2's also tested for a magnet, and the other methods have spin only where it found one. Wavenumbers are with the slab held still, so by the reduced mass the stretch of a bond to one of its atoms is too low, by up to about half where that atom is much the lighter. Reactants and products are each at their lowest found, and apart, from runs that aren't among those timed here. Atoms count as bonded within 1.22 times the sum of their covalent radii plus 0.1 Å, and hollows of different stacking aren't told apart.", "search": "The learned potential PET-MAD began 18 scans and 40 guesses with the bonds half made, and refined the lowest, which it also tried at 24 other places. Another learned potential climbed from 32 copies of the lowest tops. DFT tried 3 of the lowest paths, and a lower one may exist. Moves between sites and conformers are taken to be faster than the step. One calculator jumped between all these structures, which is the likely cause of any warning on its trajectory's energy.", "known_errors": ["Against 15 barriers of small molecules on Ru, Rh, Ir and NiAl, derived from measurements (three are those of functionals that match molecular beams, one of them RPBE), the mean absolute error was 0.41 eV (46% of the mean size) in rev-vdW-DF2, 0.50 (55%) in r²SCAN+rVV10, 0.35 (39%) in optB88-vdW and 0.16 (18%) in RPBE. On average rev-vdW-DF2 put the 7 from the gas 0.56 eV (77%) too low, the 5 splittings on the surface 0.29 eV (31%) too low and the 3 recombinations 0.28 eV (22%) too high. In rev-vdW-DF2, 29 differences between them of over 0.2 eV (0.87 on average) were 58% off, and 86% had the right sign. So rev-vdW-DF2 missed our pass mark (0.2 eV and 25%, with differences under 50% off and 85% right in sign). RPBE met it. Trends between faces are barely tested. No measured case had a halogen, a precursor or a large ligand, or was on Mo or a silicide.", "In all 26 whole reactions that were checked against tabulated enthalpies (of metal halides, carbonyls and RuO₄), all four methods put the way from the gaseous precursor to the film too far uphill, by a mean 1.6 to 1.9 eV a molecule (47% to 57% of the mean size). Their spread doesn't show this error, and how it's shared among the steps is unknown.", "A random 162 steps were searched again on PET-MAD alone, about three times as hard and from another seed. In rev-vdW-DF2 its top was over 0.1 eV lower (about 14% of a typical barrier) in 24, and that much higher in 11. Only 10 of the lower ones were converged saddles that lead to the products, and those were at most 0.5 eV lower.", "As a test of the program alone, VASP made r²SCAN+rVV10 single points on the same structures for 1099 steps of smaller fragments without spin. Its barriers differed from our DFT code's by a mean 0.004 eV (0.6% of their mean size), and by at most 0.03."], "outcome": "The top is a saddle that was converged on DFT's forces, with a negative curvature along its mode. DFT relaxations from its two sides gave the structures before and after it. Those could stop at 0.05 eV/Å, so either may be a shelf and no true minimum.", "top_above_the_reactants_eV": {"rev-vdW-DF2": 0.04, "r²SCAN+rVV10": 0.05, "optB88-vdW": 0.04, "RPBE": 0.03, "range": "0.02 eV, of values near zero (0.01 eV without RPBE)"}, "reaction_energy_eV": {"rev-vdW-DF2": -0.32, "r²SCAN+rVV10": -0.31, "optB88-vdW": -0.34, "RPBE": -0.65, "range": "0.34 eV, 84% of their mean size (0.03 eV without RPBE)", "signs": "agree"}, "rates": {"about": "By transition-state theory, at kT/h over the highest in free energy of the top and the two sides, with no tunnelling, diffusion or count of equivalent paths. Where two fragments meet, a constant is per site, and is to be multiplied by both coverages. The adsorbate's atoms vibrate harmonically on a rigid slab, with imaginary modes and those under 50 cm⁻¹ raised to that, which understates the entropy of what is loosely bound.", "°C": [200, 300, 400], "forward": {"rev-vdW-DF2_zero_point_change_to_the_top_eV": 0.0, "rev-vdW-DF2_prefactor_over_the_top_at_300_°C_per_s": "2.0e+12", "log10_rate_constant_per_s": {"rev-vdW-DF2": [11.9, 12.0, 12.0], "r²SCAN+rVV10": [11.8, 11.9, 12.0], "optB88-vdW": [11.9, 11.9, 12.0], "RPBE": [12.0, 12.1, 12.1], "range": [0.2, 0.2, 0.1], "range_without_RPBE": [0.1, 0.1, 0.0]}}, "backward": {"rev-vdW-DF2_zero_point_change_to_the_top_eV": 0.0, "rev-vdW-DF2_prefactor_over_the_top_at_300_°C_per_s": "4.6e+11", "log10_rate_constant_per_s": {"rev-vdW-DF2": [7.8, 8.5, 8.9], "r²SCAN+rVV10": [7.8, 8.5, 9.0], "optB88-vdW": [7.6, 8.3, 8.8], "RPBE": [4.4, 5.6, 6.5], "range": [3.4, 2.9, 2.5], "range_without_RPBE": [0.2, 0.2, 0.2]}}}, "in_rev-vdW-DF2": {"apart": {"Ta(NH)I4*": "Ta to 1 N and 2 Ta; I to 1 Ta (×2); I to 2 Ta; N to 2 Ta", "Ta(NH)I3*": "Ta to 1 N and 2 Ta; I to 2 Ta; N to 1 Ta", "I*": "I to 2 Ta"}, "along_the_path": {"before": {"eV_against_the_top_on_the_structures_mesh": -0.04, "parting_Ta1–I3_Å": 3.08, "bonded": "Ta to 1 N and 2 Ta; I to 1 Ta (×2); I to 2 Ta; N to 2 Ta"}, "top": {"eV_against_the_top_on_the_structures_mesh": 0.0, "parting_Ta1–I3_Å": 3.58, "bonded": "Ta to 1 N and 2 Ta; I to 1 Ta (×2); I to 2 Ta; N to 2 Ta"}, "after": {"eV_against_the_top_on_the_structures_mesh": -0.32, "parting_Ta1–I3_Å": 5.23, "bonded": "Ta to 1 N and 2 Ta; I to 1 Ta; I to 3 Ta; I to 2 Ta; N to 2 Ta"}}, "at_the_top": {"bonds_to_the_slab_Å": {"Ta1–N(s)": [2.0], "Ta1–Ta(s)": [2.88, 2.97], "I2–Ta(s)": [2.88], "I3–Ta(s)": [2.77], "I5–Ta(s)": [2.86, 3.28], "N6–Ta(s)": [2.19, 2.23]}, "own_bonds_Å": {"Ta1–I2": 2.91, "Ta1–I4": 2.74, "Ta1–I5": 2.96, "Ta1–N6": 2.01, "N6–H7": 1.03}, "bader_charge_e": -1.12, "bader_charges_e": {"Ta1": 1.75, "I2": -0.42, "I3": -0.45, "I4": -0.49, "I5": -0.46, "N6": -1.41, "H7": 0.37}, "work_function_eV": {"clean": 4.28, "with_it": 4.83}, "d_band_centre_of_the_bonded_atoms_when_clean_eV": 0.88, "largest_move_of_a_slab_atom_Å": 0.19, "wavenumbers_cm-1": "27i 30 39 42 44 52 75 75 90 114 118 124 130 135 207 339 421 605 634 787 3281", "structure_Å": "Ta1 0.00 0.00 1.70; I2 -2.70 0.94 2.23; I3 2.35 -2.68 2.06; I4 0.30 -0.21 4.41; I5 2.62 1.37 1.84; N6 -0.98 -1.44 0.68; H7 -1.56 -2.04 1.28; Ta(s) 1.29 0.11 -0.88; Ta(s) -2.03 0.17 -0.46; N(s) -0.25 1.20 0.12; Ta(s) 3.45 -2.46 -0.47; Ta(s) 3.48 2.73 -0.51; Ta(s) -0.61 -2.49 -1.20"}}, "doubts": ["Some of these results are doubtful; see the notes after them."], "notes_on_the_results": {"doubts": ["Ta(NH)I3* has a pose 1.19 eV lower in rev-vdW-DF2 that counts as broken, though its Ta–I distance is only 3.69 Å, so its energy depends on where a bond is taken to end."]}, "run_times": ["a search for a fragment's poses with the learned potential PET-MAD (103 atoms): 1,013 s on 16 vCPUs (Intel Xeon).", "a search for a step's saddles with the learned potential PET-MAD (103 atoms): 572 s on 16 vCPUs (AMD EPYC).", "rev-vdW-DF2 search for a saddle and its ends in our DFT code, with the learned potential PET-MAD choosing the steps (103 atoms): 986 s on 16 vCPUs (AMD EPYC).", "rev-vdW-DF2 relaxation of a slab in our DFT code (96 atoms): 72 s on 16 vCPUs (AMD EPYC).", "rev-vdW-DF2 single point on a slab in our DFT code, with a search for lower electronic states, 3 runs (96 to 103 atoms): 88 to 1,315 s each on 16 vCPUs (AMD EPYC, Intel Xeon).", "r²SCAN+rVV10 single point on a slab in our DFT code, with a search for lower electronic states, 2 runs (96 to 103 atoms): 280 to 702 s each on 16 vCPUs (AMD EPYC, Intel Xeon).", "optB88-vdW single point on a slab in our DFT code, with a search for lower electronic states, 2 runs (96 to 103 atoms): 127 to 225 s each on 16 vCPUs (Intel Xeon).", "RPBE single point on a slab in our DFT code, with a search for lower electronic states, 2 runs (96 to 103 atoms): 103 to 138 s each on 16 vCPUs (Intel Xeon).", "searches for saddles and their ends with a learned potential, and not DFT (103 atoms): 23 s on one shared H100.", "rev-vdW-DF2 force constants of an adsorbate by finite differences in our DFT code, 2 runs (103 atoms): 1,092 to 1,632 s each on 16 vCPUs (Intel Xeon)."]}